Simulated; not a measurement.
{"formula": "Mg(ClO3)2·2H2O", "space_group": "P2_1/c", "property": "phonon spectrum", "method": {"name": "harmonic phonons by finite displacements in r²SCAN+rVV10", "program": "The DFT code for the forces and phonopy 4.13 for the interpolation, with our own scripts for the force constants and sums", "known_error": "In our tests of r²SCAN on insulators without moments, the highest optical frequency at Γ, without any longitudinal shift, was typically 1.3% from the measured one (91 crystals) and the entropy at 298 K 1.2% (62), with nine in ten within about 6 and 4%, but one soft polar mode was 30% too low."}, "notes": ["The force constants are from frozen waves at 8 distinct wavevectors, on a superlattice that is at least 10 Å across.", "The LO–TO splitting is from Born charges and ε∞ found by perturbation theory with r²SCAN.", "The optical frequencies at Γ are without the shift of the longitudinal modes.", "The sums over the modes are given whether or not the crystal survives to each temperature, and leave out anharmonicity and thermal expansion.", "An instability between the calculated wavevectors could be missed, as could a weak one to a uniform strain.", "The Debye temperature is that of a Debye spectrum with the same mean frequency, and can lie far from the usual one, which rests on the sound waves.", "The dispersion's lines are in the reciprocal axes of the conventional cell, and run from Γ up to the wave that doubles the primitive cell. A point with * is interpolated, which is least sure for the lowest branches, and can make a real mode imaginary. At ζ = 0 the longitudinal modes have their shift for that direction.", "Wavevectors q are in the reciprocal axes of the conventional cell.", "The remaining notes are on the crystal's structure and ground state.", "The gap in r²SCAN+rVV10 is typically 20 to 30% too narrow, by our tests."], "caution": "Some of these results are doubtful; see the notes after them.", "structure": {"cell": {"a": 6.223, "b": 5.328, "c": 9.78, "beta": 97.26}, "sites": [["Mg", "2a", 0, 0, 0], ["H", "4e", 0.2686, 0.1455, 0.4174], ["H", "4e", 0.3868, 0.2381, 0.0507], ["Cl", "4e", 0.2444, 0.6683, 0.2579], ["O", "4e", 0.0351, 0.6971, 0.3188], ["O", "4e", 0.1978, 0.7602, 0.6099], ["O", "4e", 0.269, 0.2078, 0.9767], ["O", "4e", 0.3939, 0.6384, 0.827]], "relaxed_in": "r²SCAN+rVV10", "starting_structure": "a calculated one from the Materials Project"}, "values": {"has_imaginary_modes": false, "highest_frequency_cm-1": 3647, "optical_frequencies_at_gamma_cm-1": [70, 82, 85, 91, 98, 102, 114, 115, 123, 126, 128, 138, 140, 142, 162, 164, 167, 170, 174, 190, 197, 205, 209, 213, 222, 232, 233, 240, 250, 268, 278, 312, 317, 359, 364, 374, 379, 453, 457, 457, 462, 476, 477, 481, 486, 487, 488, 495, 501, 519, 521, 594, 600, 600, 605, 627, 630, 636, 636, 641, 650, 657, 677, 917, 918, 922, 931, 961, 962, 962, 967, 991, 994, 1006, 1069, 1658, 1660, 1684, 1684, 3515, 3518, 3520, 3528, 3607, 3610, 3617, 3630], "highest_longitudinal_frequency_at_gamma_cm-1": 3647, "frequencies_at_zone_boundary_cm-1": {"q = (1/2, 0, 0)": [42, 49, 54, 75, 79, 89, 95, 98, 103, 110, 117, 119, 120, 129, 133, 138, 139, 159, 166, 169, 172, 173, 181, 187, 192, 210, 226, 226, 229, 234, 249, 253, 266, 281, 311, 321, 359, 363, 374, 385, 455, 460, 461, 468, 469, 472, 478, 480, 488, 494, 496, 505, 520, 522, 585, 607, 614, 620, 626, 627, 636, 642, 647, 647, 656, 658, 918, 925, 938, 946, 959, 976, 981, 983, 1002, 1015, 1017, 1038, 1658, 1665, 1684, 1689, 3516, 3517, 3526, 3547, 3608, 3610, 3620, 3621], "q = (0, 0, 1/2)": [46, 46, 51, 51, 78, 78, 89, 89, 110, 110, 119, 119, 131, 131, 133, 133, 147, 147, 163, 163, 180, 180, 196, 196, 206, 206, 219, 219, 234, 234, 242, 242, 269, 269, 336, 336, 360, 360, 377, 377, 453, 453, 463, 463, 474, 474, 486, 486, 490, 490, 498, 498, 520, 520, 594, 594, 610, 610, 627, 627, 636, 636, 651, 651, 680, 680, 920, 920, 926, 926, 962, 962, 968, 968, 999, 999, 1069, 1069, 1659, 1659, 1684, 1684, 3516, 3516, 3530, 3530, 3608, 3608, 3634, 3634], "q = (0, 1/2, 0)": [55, 55, 88, 88, 91, 91, 101, 101, 107, 107, 112, 112, 126, 126, 134, 134, 149, 149, 170, 170, 174, 174, 189, 189, 202, 202, 223, 223, 227, 227, 247, 247, 266, 266, 326, 326, 360, 360, 374, 374, 456, 456, 470, 470, 474, 474, 487, 487, 492, 492, 494, 494, 505, 505, 590, 590, 613, 613, 619, 619, 636, 636, 656, 656, 669, 669, 919, 919, 928, 928, 964, 964, 977, 977, 990, 990, 1020, 1020, 1665, 1665, 1687, 1687, 3516, 3516, 3523, 3523, 3609, 3609, 3631, 3631], "q = (1/2, 1/2, 0)": [57, 57, 71, 71, 79, 79, 97, 97, 100, 100, 119, 119, 132, 132, 151, 151, 156, 156, 158, 158, 167, 167, 183, 183, 205, 205, 214, 214, 235, 235, 245, 245, 268, 268, 328, 328, 357, 357, 372, 372, 458, 458, 466, 466, 476, 476, 487, 487, 489, 489, 496, 496, 516, 516, 575, 575, 618, 618, 627, 627, 636, 636, 652, 652, 665, 665, 917, 917, 927, 927, 967, 967, 981, 981, 998, 998, 1013, 1013, 1661, 1661, 1692, 1692, 3519, 3519, 3525, 3525, 3612, 3612, 3625, 3625], "q = (1/2, 1/2, 1/2)": [63, 63, 82, 82, 87, 87, 89, 89, 99, 99, 116, 116, 129, 129, 149, 149, 150, 150, 165, 165, 168, 168, 184, 184, 200, 200, 220, 220, 226, 226, 248, 248, 279, 279, 316, 316, 357, 357, 376, 376, 457, 457, 468, 468, 476, 476, 485, 485, 490, 490, 497, 497, 516, 516, 576, 576, 620, 620, 620, 620, 642, 642, 651, 651, 668, 668, 921, 921, 925, 925, 972, 972, 979, 979, 1002, 1002, 1006, 1006, 1661, 1661, 1692, 1692, 3519, 3519, 3525, 3525, 3613, 3613, 3625, 3625], "q = (1/2, 0, 1/2)": [64, 64, 71, 71, 82, 82, 91, 91, 102, 102, 114, 114, 128, 128, 139, 139, 144, 144, 162, 162, 179, 179, 182, 182, 204, 204, 223, 223, 233, 233, 246, 246, 272, 272, 327, 327, 360, 360, 372, 372, 456, 456, 466, 466, 469, 469, 482, 482, 490, 490, 500, 500, 521, 521, 596, 596, 617, 617, 628, 628, 638, 638, 649, 649, 655, 655, 922, 922, 944, 944, 974, 974, 980, 980, 1002, 1002, 1030, 1030, 1661, 1661, 1686, 1686, 3516, 3516, 3534, 3534, 3609, 3609, 3620, 3620], "q = (0, 1/2, 1/2)": [69, 69, 74, 74, 79, 79, 98, 98, 109, 109, 121, 121, 126, 126, 146, 146, 147, 147, 169, 169, 174, 174, 186, 186, 211, 211, 211, 211, 226, 226, 242, 242, 276, 276, 313, 313, 360, 360, 381, 381, 458, 458, 468, 468, 475, 475, 484, 484, 490, 490, 499, 499, 504, 504, 590, 590, 617, 617, 620, 620, 628, 628, 663, 663, 666, 666, 924, 924, 925, 925, 964, 964, 976, 976, 1004, 1004, 1010, 1010, 1665, 1665, 1687, 1687, 3518, 3518, 3522, 3522, 3610, 3610, 3630, 3630]}, "dispersion_cm-1": {"(ζ, 0, 0)": {"ζ = 0": [0, 0, 0, 70, 82, 85, 91, 98, 102, 114, 115, 123, 126, 128, 138, 140, 142, 162, 164, 167, 170, 178, 190, 197, 209, 213, 217, 222, 232, 233, 247, 250, 268, 278, 312, 320, 359, 364, 379, 387, 453, 457, 460, 462, 476, 477, 481, 486, 488, 488, 495, 508, 519, 521, 594, 600, 605, 614, 627, 630, 636, 637, 641, 653, 657, 677, 917, 922, 931, 944, 962, 962, 967, 989, 994, 1006, 1025, 1069, 1658, 1668, 1684, 1684, 3515, 3518, 3528, 3548, 3607, 3610, 3620, 3630], "ζ = 1/4*": [29, 32, 53, 67, 75, 81, 98, 99, 106, 109, 115, 117, 128, 129, 135, 136, 140, 159, 165, 170, 175, 175, 182, 195, 205, 209, 221, 224, 232, 233, 247, 251, 267, 280, 311, 321, 360, 363, 376, 386, 455, 458, 459, 464, 470, 475, 482, 484, 490, 491, 499, 502, 520, 522, 590, 600, 613, 616, 626, 633, 637, 637, 644, 650, 656, 667, 918, 922, 940, 944, 956, 971, 973, 987, 997, 1008, 1021, 1056, 1658, 1666, 1684, 1687, 3516, 3517, 3527, 3548, 3608, 3610, 3620, 3626], "ζ = 1/2": [42, 49, 54, 75, 79, 89, 95, 98, 103, 110, 117, 119, 120, 129, 133, 138, 139, 159, 166, 169, 172, 173, 181, 187, 192, 210, 226, 226, 229, 234, 249, 253, 266, 281, 311, 321, 359, 363, 374, 385, 455, 460, 461, 468, 469, 472, 478, 480, 488, 494, 496, 505, 520, 522, 585, 607, 614, 620, 626, 627, 636, 642, 647, 647, 656, 658, 918, 925, 938, 946, 959, 976, 981, 983, 1002, 1015, 1017, 1038, 1658, 1665, 1684, 1689, 3516, 3517, 3526, 3547, 3608, 3610, 3620, 3621]}, "(0, ζ, 0)": {"ζ = 0": [0, 0, 0, 70, 82, 85, 91, 98, 102, 114, 115, 126, 126, 128, 138, 142, 143, 163, 164, 167, 170, 174, 190, 199, 205, 213, 215, 222, 232, 233, 240, 250, 268, 278, 317, 324, 359, 364, 374, 385, 457, 457, 457, 462, 476, 477, 481, 487, 488, 488, 495, 501, 519, 521, 594, 600, 605, 608, 630, 633, 636, 637, 641, 650, 657, 690, 917, 918, 922, 932, 961, 962, 962, 991, 993, 994, 1007, 1069, 1660, 1669, 1684, 1684, 3515, 3518, 3520, 3532, 3607, 3610, 3617, 3647], "ζ = 1/4*": [31, 46, 50, 71, 91, 93, 98, 101, 101, 107, 113, 124, 124, 125, 134, 136, 147, 161, 163, 169, 174, 177, 188, 199, 205, 207, 214, 221, 227, 234, 245, 249, 265, 274, 320, 326, 359, 361, 374, 381, 454, 456, 465, 467, 475, 476, 482, 485, 488, 492, 494, 500, 513, 514, 592, 594, 609, 614, 620, 623, 637, 640, 648, 653, 660, 681, 918, 919, 923, 931, 961, 963, 968, 987, 991, 993, 1008, 1050, 1662, 1668, 1685, 1686, 3515, 3518, 3520, 3529, 3609, 3609, 3622, 3641], "ζ = 1/2": [55, 55, 88, 88, 91, 91, 101, 101, 107, 107, 112, 112, 126, 126, 134, 134, 149, 149, 170, 170, 174, 174, 189, 189, 202, 202, 223, 223, 227, 227, 247, 247, 266, 266, 326, 326, 360, 360, 374, 374, 456, 456, 470, 470, 474, 474, 487, 487, 492, 492, 494, 494, 505, 505, 590, 590, 613, 613, 619, 619, 636, 636, 656, 656, 669, 669, 919, 919, 928, 928, 964, 964, 977, 977, 990, 990, 1020, 1020, 1665, 1665, 1687, 1687, 3516, 3516, 3523, 3523, 3609, 3609, 3631, 3631]}, "(0, 0, ζ)": {"ζ = 0": [0, 0, 0, 70, 82, 85, 91, 98, 102, 115, 119, 123, 126, 128, 140, 141, 142, 162, 164, 167, 170, 176, 190, 197, 208, 209, 213, 222, 232, 233, 240, 250, 268, 278, 312, 349, 359, 364, 375, 379, 453, 457, 457, 462, 476, 478, 481, 486, 488, 491, 495, 505, 519, 521, 594, 600, 605, 607, 627, 630, 637, 640, 641, 657, 677, 686, 917, 918, 922, 931, 962, 962, 967, 969, 994, 1006, 1069, 1069, 1658, 1660, 1684, 1684, 3515, 3518, 3528, 3532, 3607, 3610, 3630, 3637], "ζ = 1/4*": [26, 26, 43, 67, 70, 80, 88, 103, 104, 115, 117, 119, 130, 132, 136, 138, 144, 150, 164, 167, 176, 180, 188, 200, 206, 209, 215, 221, 232, 233, 240, 250, 263, 276, 321, 346, 359, 363, 375, 378, 453, 455, 460, 462, 474, 476, 483, 489, 489, 490, 495, 503, 519, 520, 594, 596, 608, 609, 625, 633, 634, 637, 646, 655, 678, 684, 918, 920, 921, 930, 962, 962, 967, 968, 995, 1004, 1069, 1069, 1658, 1660, 1684, 1684, 3515, 3518, 3529, 3531, 3608, 3609, 3631, 3636], "ζ = 1/2": [46, 46, 51, 51, 78, 78, 89, 89, 110, 110, 119, 119, 131, 131, 133, 133, 147, 147, 163, 163, 180, 180, 196, 196, 206, 206, 219, 219, 234, 234, 242, 242, 269, 269, 336, 336, 360, 360, 377, 377, 453, 453, 463, 463, 474, 474, 486, 486, 490, 490, 498, 498, 520, 520, 594, 594, 610, 610, 627, 627, 636, 636, 651, 651, 680, 680, 920, 920, 926, 926, 962, 962, 968, 968, 999, 999, 1069, 1069, 1659, 1659, 1684, 1684, 3516, 3516, 3530, 3530, 3608, 3608, 3634, 3634]}}, "density_of_states": {"bin_width_cm-1": 200, "percent_of_modes": [27, 17, 18, 11, 10, 3, 0, 0, 4, 0, 0, 0, 0, 0, 0, 0, 0, 4, 4]}, "mean_frequency_cm-1": 763, "mean_frequency_by_element_cm-1": {"Mg": 315, "H": 1670, "Cl": 494, "O": 432}, "debye_temperature_of_the_mean_frequency_K": 1463, "widest_gap_cm-1": 1820, "branch_groups": [{"branches": 32, "range_cm-1": [0, 254], "kinetic_energy_percent": {"O": 73, "Cl": 17}}, {"branches": 2, "range_cm-1": [263, 281], "kinetic_energy_percent": {"O": 83}}, {"branches": 6, "range_cm-1": [311, 387], "kinetic_energy_percent": {"O": 51, "Mg": 41}}, {"branches": 14, "range_cm-1": [452, 522], "kinetic_energy_percent": {"O": 55, "H": 29}}, {"branches": 12, "range_cm-1": [574, 699], "kinetic_energy_percent": {"H": 60, "O": 30}}, {"branches": 12, "range_cm-1": [916, 1069], "kinetic_energy_percent": {"O": 65, "Cl": 34}}, {"branches": 2, "range_cm-1": [1658, 1669], "kinetic_energy_percent": {"H": 93}}, {"branches": 2, "range_cm-1": [1684, 1692], "kinetic_energy_percent": {"H": 93}}, {"branches": 4, "range_cm-1": [3512, 3553], "kinetic_energy_percent": {"H": 95}}, {"branches": 4, "range_cm-1": [3607, 3647], "kinetic_energy_percent": {"H": 94}}], "zero_point_energy_meV_per_atom": 141.8, "vibrational_free_energy_meV_per_atom": {"50 K": 142, "100 K": 140, "200 K": 132, "298 K": 117, "600 K": 45, "1000 K": -98}, "vibrational_entropy_J_per_K_mol_atoms": {"50 K": 1.5, "100 K": 4.8, "200 K": 11.2, "298 K": 16.6, "600 K": 28.8, "1000 K": 39.4}, "isochoric_heat_capacity_J_per_K_mol_atoms": {"50 K": 3.0, "100 K": 6.8, "200 K": 11.8, "298 K": 15.1, "600 K": 19.6, "1000 K": 21.7}, "isochoric_specific_heat_at_298_K_J_per_g_K": 0.996, "mean_on_site_force_constant_N_per_m": {"Mg": 172, "H": 274, "Cl": 811, "O": 360}, "rms_displacement_along_one_axis_at_298_K_Å": {"Mg": 0.117, "H": 0.201, "Cl": 0.119, "O": 0.146}, "rms_displacement_along_one_axis_at_0_K_Å": {"Mg": 0.057, "H": 0.15, "Cl": 0.051, "O": 0.072}, "rms_displacement_by_axis_at_298_K_Å": {"Mg": {"a": 0.121, "b": 0.123, "c": 0.106}, "H": {"a": 0.202, "b": 0.202, "c": 0.204}, "Cl": {"a": 0.124, "b": 0.123, "c": 0.108}, "O": {"a": 0.145, "b": 0.156, "c": 0.136}}}, "ground_state": {"method": "r²SCAN+rVV10", "program": "dft", "energy_above_hull_meV_per_atom": 56, "magnetic_order": "none"}, "notes_on_the_results": {"notes": ["The zone's boundary is listed only where a wave doubles the cell. The softest mode there has 62% of its kinetic energy on O, 23% on Cl and 14% on Mg, and moves the atoms mostly along b. O moves furthest.", "The displacements are rough, since they rest on long waves that slide layers, chains or molecules past one another."]}, "run_times": {"this_property": ["r²SCAN+rVV10 single point, 215 runs: from 10 s (30 atoms, 64 k-points) to 52 s (60 atoms, 32 k-points) on 16 vCPUs, summing to 88 min.", "r²SCAN DFPT permittivity and Born charges with their ground state (30 atoms, 36 k-points, further k-points of its own for the field's response): 13 s on 16 vCPUs (AMD EPYC).", "phonopy, phonon spectrum and thermal properties from given force constants (30 atoms): 9 s on 4 vCPUs (AMD EPYC).", "phonopy, phonon density of states from given force constants (30 atoms): 4 s on 4 vCPUs (AMD EPYC).", "phonopy, phonon dispersion from given force constants (30 atoms): 2 s on 4 vCPUs (AMD EPYC).", "Together these used 24 vCPU-hours."]}}